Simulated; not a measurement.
{"formula": "Ca2Pt2O7", "space_group": "Fd-3m", "property": "magnetic ground state among collinear orders", "method": {"name": "r²SCAN", "program": "dft", "known_error": "On oxides and halides that come out as metals without a U in our tests, it told rightly whether a magnet has a net moment or is an antiferromagnet in 25 of 44, and gave moments to 32 of 38 that have no magnetic order. Its competing phases and elements may have used any of our builds. Put on one zero, their energies agreed within 0.13 meV per atom in nine of ten, but about one magnetic run in fifty ended in another state."}, "notes": ["The moments are spins alone, and a site's is that within a sphere whose radius is about 0.4 of its atom's shortest bond.", "A label such as O1 counts that element's sites, in the structure's order.", "The values with spin–orbit coupling rest on a further run, with no atom moved and the spins started along c. All the others leave it out.", "Without a U, r²SCAN can turn an insulating oxide or halide with moments into a metal.", "The magnetic orders were compared without spin–orbit coupling, which is strong on Pt, and can change which is lowest.", "r²SCAN can give a metal moments that are too large, or that the real one lacks, and can choose the wrong order."], "caution": "Some of these results are doubtful; see the notes after them.", "values": {"magnetic_order": "ferromagnetic", "kind_of_order_is_decided_in_this_method": true, "net_moment_μB_per_formula_unit": 2.0, "magnetisation_T": 0.17, "site_moments_μB": {"Pt": 0.3, "O1": 0.29, "O2": 0.14}, "spin_polarisation_at_fermi_level_percent": -76, "whole_band_gap_of_the_insulating_spin_eV": 2.04, "with_spin_orbit": {"sizes_of_spin_moments_μB": {"Pt": 0.02, "O": {"from": 0.01, "to": 0.22}}, "net_spin_moment_μB_per_formula_unit": 0.37}, "without_it_on_the_same_k_points": {"sizes_of_spin_moments_μB": {"Pt": 0.3, "O": {"from": 0.14, "to": 0.29}}, "net_spin_moment_μB_per_formula_unit": 1.99}, "list_of_orders": [{"order": "parallel spins", "energy_meV_per_magnetic_atom": 0}, {"order": "parallel spins with the moments on O reversed", "energy_meV_per_magnetic_atom": 8.2}, {"order": "spins opposed in 1/3 of the Pt–Pt pairs at 3.61 Å (0.2 μB on Pt)", "energy_meV_per_magnetic_atom": 14.1}, {"order": "no moments", "energy_meV_per_magnetic_atom": 17.1}]}, "structure": {"origin_choice": 2, "cell": {"a": 10.218}, "sites": [["Ca", "16c", 0, 0, 0], ["Pt", "16d", 0.5, 0.5, 0.5], ["O", "8a", 0.125, 0.125, 0.125], ["O", "48f", 0.4213, 0.125, 0.125]], "relaxed_in": "r²SCAN", "starting_structure": "a calculated one from the Alexandria database"}, "ground_state": {"method": "r²SCAN", "program": "dft", "energy_above_hull_meV_per_atom": 39}, "notes_on_the_results": {"notes": ["By their coarse meshes of k-points, the list's energies can be several meV off.", "The polarisation is averaged over about 0.1 eV, and is negative since it favours the minority spin.", "This is the lowest state found from 14 collinear starts. The list's distances and energies, per Pt, are from rougher runs with fewer k-points, on the structure relaxed from parallel spins. With the two compared states relaxed and with the full k-points, the best other state lies 13.0 meV per Pt higher.", "The Pt ions lie on a symmetry axis and, by a rough count from the net moment, may have their d level partly filled. Uniform strains that split it led to no clearly lower state, but no run started from a Jahn–Teller distortion that alternates from ion to ion. So r²SCAN could have missed a gap that needs such a distortion, or an order of the orbitals or charges.", "It is a half-metal, with its gap in the majority spin. The polarisation's average reaches an edge of that gap, so the polarisation isn't a half-metal's 100% in the other spin, and the crystal may only be near one."]}}